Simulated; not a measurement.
{"formula": "MnPdCu2", "space_group": "P4/mmm", "property": "plasma frequency and Fermi velocity", "method": {"name": "r²SCAN", "program": "The DFT code and BoltzTraP2 26.3.1", "known_error": "In our tests on 28 metals, its plasma frequencies missed the measured ones by 13% in the median and were mostly too high, most of all in the magnets Fe and FeSn, at 1.7 and 2.6 times the measured."}, "notes": ["BoltzTraP2 interpolated the bands from 2275 irreducible k-points. The sums over the Fermi surface are at 300 K, without spin–orbit coupling. The plasma frequency is Drude's, unscreened. All electrons are taken to have one mean free path λ, which isn't calculated. Correlations that make electrons heavier are left out.", "These are the figures of the magnetic order that is given, and can change much with that order.", "The remaining notes are on the crystal's structure and ground state.", "r²SCAN can give a metal moments that are too large, or that the real one lacks, and can choose the wrong order."], "structure": {"cell": {"a": 3.755, "c": 3.75}, "sites": [["Mn", "1a", 0, 0, 0], ["Pd", "1c", 0.5, 0.5, 0], ["Cu", "2e", 0, 0.5, 0.5]], "relaxed_in": "r²SCAN", "starting_structure": "a calculated one from the Open Quantum Materials Database"}, "values": {"plasma_frequency_eV": 5.49, "rms_fermi_velocity_1e5_m_per_s": 8.33, "resistivity_times_mean_free_path_1e-16_ohm_m2": 14.7, "lowest_plasma_frequency_eV": 5.36, "highest_plasma_frequency_eV": 5.56, "resistivity_times_mean_free_path_along_best_axis_1e-16_ohm_m2": 13.6, "resistivity_times_mean_free_path_along_worst_axis_1e-16_ohm_m2": 17.5, "spin_polarisation_of_current_percent": 41}, "ground_state": {"method": "r²SCAN", "program": "dft", "energy_above_hull_meV_per_atom": 57, "magnetic_order": "ferromagnetic"}, "notes_on_the_results": {"notes": ["The plasma frequency is 5.56 eV in the ab plane and 5.36 along c, with a root mean square of 5.49.", "The resistivity times λ is 13.6 × 10⁻¹⁶ Ω m² in the ab plane and 17.5 along c, with a harmonic mean of 14.7.", "The mean plasma frequency is 4.61 eV for the majority spin and 2.98 eV for the minority spin, which add in squares. In these sums the two spins have 0.10 and 0.12 states per eV and atom, with root-mean-square velocities of 10.6 and 6.01 × 10⁵ m/s. With one relaxation time, the current's spin polarisation is 41%, in favour of the majority spin."]}, "run_times": {"this_property": ["r²SCAN single point with band energies (4 atoms, 3,888 k-points, bands at 135 k-points, spin-polarised): 33 s on 4 vCPUs (Intel Xeon).", "r²SCAN single point with band energies, 8 runs (4 atoms, 3,888 k-points, spin-polarised): from 11 s (bands at 356 k-points) to 18 s (bands at 320 k-points) on 16 vCPUs, summing to 1.7 min.", "BoltzTraP2, band interpolation and Boltzmann transport, 4 runs (4 atoms): from 12 s (6 bands, 135 irreducible k-points) to 55 s (7 bands, 2,275 irreducible k-points) on 4 vCPUs (AMD EPYC), summing to 1.7 min.", "Together these used 37 vCPU-minutes."]}}